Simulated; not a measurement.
{"formula": "WS2", "space_group": "P6_3/mmc", "property": "point defect", "of": {"defect": "interstitial N"}, "method": {"name": "DD-RSH-CAM supercell at one k-point, with the atoms relaxed from where r²SCAN+rVV10 left them after a search in PBEsol, and corrected for its size, with r²SCAN+rVV10's changes of energy in a larger supercell of 114 atoms", "program": "VASP 6.6.1, with our DFT code for the band gap and the permittivities, and pydefect 0.10.1 for the correction", "known_error": "This sort of defect wasn't checked systematically, but donors' levels deeper than 0.1 eV were 0.4 eV from measured ones on average, and anion vacancies' 0.2 eV; those tests had no larger supercell and no relaxation in the hybrid. This method failed a later check on impurities of many sorts, though it would have passed without the cases in Ge. It missed 6 of 24 measured levels, and we allowed at most a fifth. With each missed one put at a band edge, it was off by 19% of the gap on average, and a guess of mid-gap by 28%. That leaves out 82 more, which it hadn't settled or hadn't been run for. Of the 17 in hosts other than Ge it missed 3, and was off by 14%, against that guess's 25%."}, "notes": ["Charges from +1 to −3 were calculated, in a supercell of 54 atoms whose images lie 9.5 Å apart. There, at one mean-value k-point, away from Γ, VASP relaxed 21 defect structures with PBEsol, and then, with r²SCAN+rVV10, the best at each charge that the defect held. A relaxation stops, often at its first step in the second functional, once it is predicted to gain under 4 meV more in the first or 8 meV in the second, and that gain is counted. One that runs out of steps may have up to 50 meV left. The size correction (after Kumagai and Oba) uses a static permittivity of 5.4 to 13.3 by axis.", "Each charge's spin was chosen at a k-point that splits degenerate levels, and in PBEsol unless another came close there, so a higher one may be the true one. Only its likeliest places were calculated, so a lower one may have been missed. Only the nearest neighbours are listed, so longer bonds may be left out.", "The remaining notes are on the crystal's structure and ground state.", "The gap in r²SCAN+rVV10 is typically 20 to 30% too narrow, by our tests."], "caution": "Some of these results are doubtful; see the notes after them.", "values": {"host_band_gap_eV": 1.62, "stable_charges": [0, -1], "transition_levels": [{"charges": "0/-1", "above_valence_band_eV": 0.82, "below_conduction_band_eV": 0.8}], "capture_of_a_carrier": {"charge_before": -1, "captures": "hole", "zero_phonon_line_eV": 0.82, "relaxation_energy_eV": 0.09, "mean_phonon_energy_meV": 41, "huang_rhys_factor": 2.2, "classical_barrier_to_nonradiative_capture_eV": 1.49, "emission_peak_if_radiative_eV": 0.73, "emission_width_at_300_K_eV": 0.18}}, "structure": {"cell": {"a": 3.17, "c": 12.492}, "sites": [["W", "2c", "1/3", "2/3", 0.25], ["S", "4f", "1/3", "2/3", 0.6249]], "relaxed_in": "r²SCAN+rVV10", "starting_structure": "a measured one from the Crystallography Open Database"}, "ground_state": {"method": "r²SCAN+rVV10", "program": "our DFT code", "energy_above_hull_meV_per_atom": 0, "magnetic_order": "none"}, "notes_on_the_results": {"notes": ["VASP then relaxed the perfect cell and four of the defect's structures in DD-RSH-CAM, on the same lattice but without dispersion forces. The perfect cell's atoms moved by up to 0.02 Å, which gained 0.17 eV, and the defect's structures were given the same moves beforehand. The valence-band top is the perfect cell's highest level, moved by r²SCAN's step from its k-point to the true top. The gap of 1.62 eV is DD-RSH-CAM's by our DFT code on r²SCAN's structure, plus the 0.01 eV by which relaxing widened it at the cell's k-point. These values leave out spin–orbit coupling, which narrows the ground state's gap by 0.05 eV. DD-RSH-CAM's share of exact exchange falls from 100% at short range to 9% at long range, which is the inverse of the crystal's electronic permittivity, and is half way between at 0.3 Å. Where a band edge is made of d levels whose shell isn't full, DD-RSH-CAM's gap can be far too wide: by 1 to 3 eV in the monoxides from MnO to NiO (Liu et al., 2020, J. Phys.: Condens. Matter 32, 015502). In our tests it is 0.7 eV too wide in TiO₂, whose shell is empty, and in LiCoO₂, whose cobalt has no moment, it is 6.5 eV where HSE06 gives 4.2.", "With r²SCAN+rVV10, VASP also relaxed the states that are stable or nearly so in a larger supercell, of 114 atoms whose images lie 13.8 Å apart, and corrected them likewise. That changed their energies by 0.00 eV at +1, −0.06 eV at 0 and −0.06 eV at −1. DD-RSH-CAM wasn't run in that cell, and its energies at those charges are given the same changes.", "As the Fermi level rises through the gap, the defect's charge goes from 0 to −1. (0/−1) lies 0.82 eV above the valence-band top and 0.80 eV below the conduction-band bottom. No positive state was found to be stable in the gap (though the crossing (+1/0) lies only 0.15 eV inside the valence band).", "Counting from the valence-band top, the study from r²SCAN+rVV10's energies, in HSE06's gap of 1.6 eV, has (0/−1) at 0.67 eV. That puts (0/−1) 0.91 eV below HSE06's conduction-band bottom.", "At a charge of −1, it has 1 S at 1.66 Å, and one S atom has moved 1.0 Å away from it. At a charge of 0, with one unpaired electron and 56% of the atoms' spin on one S, it has 1 S at 1.64 Å, and one S atom has moved 1.0 Å away from it.", "The defect's own relaxation in DD-RSH-CAM gained 0.01 eV at +1, 0.01 eV at 0, 0.01 eV at −1 and 0.07 eV at −3.", "At a charge of −1 the defect can capture a hole from the valence-band top, which frees 0.82 eV. The atoms then move, by 1.8 amu^½ Å in mass-weighted distance, and give 0.09 eV to phonons, so the emission peaks at 0.73 eV. By the forces that set off that motion, the phonons' mean energy is 41 meV, and so the Huang–Rhys factor is 2.2. That makes the band 0.14 eV wide at half its height in the cold, and 0.18 eV at 300 K. The two states' parabolas cross 1.5 eV up, which is the classical barrier to capture without light. Any error in DD-RSH-CAM's gap passes into these energies. Stiff modes rule the phonons' mean energy, so the Huang–Rhys factor is a lower bound. This hybrid's light wasn't checked against measurement.", "At a charge of +1 at least one starting structure didn't settle, or rearranged the whole cell, and is left out.", "The functionals r²SCAN+rVV10, HSE06 and DD-RSH-CAM agree that this defect can turn negative (an acceptor level), and that it is stable at a charge of 0 and −1. A level counts here however deep it is, and needn't dope the crystal. The one level that can be compared is (0/−1): r²SCAN+rVV10, HSE06 and DD-RSH-CAM put it 42%, 48% and 51% of the way up their gaps, and differ by 9% of the gap. These results aren't independent: each hybrid starts from r²SCAN+rVV10's structures and spins and tries no other charge, and r²SCAN+rVV10 takes HSE06's band edges.", "Across a series of dopants between the atoms in this crystal, r²SCAN+rVV10, HSE06 and DD-RSH-CAM only partly agree on the trend of the levels that all three give as values. Among 6 dopants, 10 pairs of those levels have the same charges and lie at least 5% of the gap apart in some functional, and all three put 7 of these pairs in the same order. That leaves out any level that one of them doesn't settle, on which they may agree less. On whether a dopant can turn positive, negative, both or neither anywhere in the gap, they agree for 10 of the 11 whose stable charges all three give."]}, "run_times": {"this_property": ["Our DFT code, r²SCAN DFPT permittivity and Born charges with their ground state (6 atoms, 243 k-points, further k-points of its own for the field's response): 30 s on 4 vCPUs (AMD EPYC).", "Our DFT code, RPA@r²SCAN dielectric matrix at one q-point with its ground state (6 atoms, 9 k-points, 976 empty bands, 150 eV screening cutoff): 7 s on 16 vCPUs (AMD EPYC).", "Our DFT code, DD-RSH-CAM single point (6 atoms, 243 k-points): 22 s on 16 vCPUs (AMD EPYC).", "Our DFT code, DD-RSH-CAM's screened stand-in single point with band energies (6 atoms, 243 k-points, bands at 4 k-points): 52 s on 16 vCPUs (AMD EPYC).", "Our DFT code, r²SCAN single point, 2 runs (6 atoms): 5 s (98 k-points) and 5 s (432 k-points) on 4 vCPUs (AMD EPYC).", "Our DFT code, r²SCAN single point with band energies, 4 runs (6 atoms): from 4 s (98 k-points, bands at 7 k-points) to 5 s (98 k-points, bands at 21 k-points) on 4 vCPUs (AMD EPYC), summing to 18 s.", "Our DFT code, HSE06 single point with band energies (6 atoms, 243 k-points, bands at 4 k-points): 33 s on 16 vCPUs (AMD EPYC).", "Our DFT code, r²SCAN DFPT Γ-point phonons, permittivity and Born charges with their ground state (6 atoms, 243 k-points, further k-points of its own for the field's response): 18 s on 16 vCPUs (AMD EPYC).", "pydefect, finite-size charge corrections, 29 runs: 2 to 3 s each on 4 vCPUs (AMD EPYC), summing to 73 s.", "Its runs, timed or not, include those on the perfect crystal, and the semilocal search for the defect's structures."]}}